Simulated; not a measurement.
{"formula": "SrHf0.5Sn0.5O3", "space_group": "I4/mcm", "property": "random alloy", "of": {"alloy": "SrHf1-xSnxO3", "x": 0.5}, "method": {"name": "r²SCAN on a special quasirandom cell of 120 atoms, at 0 K and without the entropy of mixing; the gap is HSE06's without spin–orbit coupling, self-consistent on one k-point, plus what a dense mesh adds in the end members, and with degenerate band edges averaged", "program": "The DFT code, and icet 4.0 for the arrangement", "known_error": "We have no test on such alloys, and in our tests on seven alloys with a gap and no moments, whose interaction parameters were between 0 and 0.25 eV, those lay 0.03 eV from measured or fitted values on average, usually above."}, "notes": ["The distances are means over each shared site's 6 nearest atoms in the structure that is given, and leave out any bond that the cell has formed since."], "caution": "Some of these results are doubtful; see the notes after them.", "values": {"band_gap_eV": null, "end_members_gaps_in_this_structure_eV": {"SrHfO3": 5.72, "SrSnO3": 3.49}, "mixing_energy_meV_per_atom": -10.5, "interaction_parameter_eV_per_shared_site": -0.21, "formation_energy_eV_per_atom": -3.071, "density_g_per_cm3": 7.0, "volume_Å3_per_atom": 13.47, "volume_above_vegards_law_percent": 0.1, "mean_lengths_of_the_given_structures_bonds_Å": {"Hf–O": 2.07, "Sn–O": 2.06}}, "structure": {"cell": {"a": 5.747, "c": 8.159}, "sites": [["Sr", "4b", 0, 0.5, 0.25], [{"Hf": 0.5, "Sn": 0.5}, "4c", 0, 0, 0], ["O", "4a", 0, 0, 0.25], ["O", "8h", 0.212, 0.712, 0]], "relaxed_in": "r²SCAN", "starting_structure": "one between the relaxed SrHfO3 and SrSnO3, both begun in the structure of SrHfO3, which is a calculated one from the Materials Project"}, "ground_state": {"method": "r²SCAN", "program": "dft", "energy_above_hull_meV_per_atom": 8}, "notes_on_the_results": {"notes": ["The cell didn't keep the structure that is given, since the atoms of one kind of site moved 0.32 Å together, so its values are those of a distorted form.", "Its gap in HSE06 has no value. Taken as they stand, this cell's levels give 4.99 eV, but that is 0.4 eV above the line between the end members' gaps, which may come from a distortion that they weren't free to make, or from so small a cell's lack of the clusters that would narrow it.", "By a learned potential, SrHfO3 would distort in this structure and gain 4 meV per atom. Its energy and volume leave that out, while the alloy's cell was free to distort, so the mixing energy may be too low, and the departure from Vegard's law may be the distortion's.", "By a learned potential, SrSnO3 would distort in this structure and gain 4 meV per atom. Its energy and volume leave that out, while the alloy's cell was free to distort, so the mixing energy may be too low, and the departure from Vegard's law may be the distortion's.", "Among measured and predicted phases the hull is of Sr2HfSnO6 (P2_1/c), and lies 19 meV per atom below the end members in this structure, from which the mixing energy is taken.", "The structure is the supercell's average, in SrHfO3's symmetry, and the atoms lie up to 0.35 Å from its sites. A learned potential took the relaxation's first steps, and DFT finished it.", "The formation energy is relative to fcc Sr (ferromagnetic in r²SCAN, unlike the real metal; the moments lower that metal by about 8 meV per Sr atom), hcp Hf, grey Sn and O₂ molecules.", "The crystal lies 8 meV per atom above another structure of this formula, one from Alexandria in space group P2_1/c. That structure has a formation energy of −3.079 eV per atom and 13.5 Å³ per atom, and is listed with 20 atoms in its primitive cell. On its own mesh of k-points, that structure's gap is 5.0 eV in r²SCAN."]}, "run_times": {"this_property": ["r²SCAN single point, 3 runs (10 atoms): from 6 s (75 k-points) to 22 s (75 k-points, spin-polarised) on 4 vCPUs, summing to 44 s.", "r²SCAN relaxation (10 atoms, 75 k-points, 5 steps): 9 s on 4 vCPUs (Intel Xeon Platinum 8488C).", "r²SCAN single point with band energies, 2 runs (10 atoms, 75 k-points): 4 s (bands at 17 k-points) and 6 s (bands at 60 k-points) on 4 vCPUs (AMD EPYC 9R45).", "r²SCAN+SOC single point with band energies, 2 runs (10 atoms, 75 k-points): 19 s (bands at 10 k-points) and 26 s (with a search for the band edges over many further k-points) on 4 vCPUs (Intel Xeon).", "The learned potential PET-MAD, first guess at the structure, which DFT may not use (10 atoms): 11 s on 4 vCPUs (AMD EPYC).", "r²SCAN single point, 5 runs (10 atoms): from 7 s (75 k-points, spin-polarised) to 11 s (7×7×7 k-mesh) on 4 vCPUs (AMD EPYC), summing to 41 s.", "r²SCAN relaxation, 2 runs (10 atoms, 75 k-points, 5 steps): 8 s each on 4 vCPUs (AMD EPYC).", "r²SCAN relaxation (120 atoms, 2×2×2 k-mesh, 5 steps): 88 s on 16 vCPUs (AMD EPYC).", "r²SCAN single point with band energies, 4 runs (10 atoms): from 6 s (12 k-points, bands at 4 k-points) to 10 s (75 k-points, bands at 64 k-points) on 4 vCPUs (AMD EPYC), summing to 30 s.", "r²SCAN single point with band energies (120 atoms, 1 k-point, bands at 11 k-points): 1.7 min on 16 vCPUs (AMD EPYC).", "The learned potential PET-MAD, relaxations of the shaken end members, with the choice of their supercell (120 atoms): 5.8 min on 4 vCPUs (AMD EPYC).", "HSE06 single point with band energies, 4 runs (10 atoms, bands at 4 k-points): from 12 s to 16 s (both of those: 75 k-points) on 16 vCPUs (AMD EPYC), summing to 56 s.", "icet and the learned potential PET-MAD, search for a special quasirandom structure, and its relaxation to start DFT from (120 atoms): 2.6 min on 4 vCPUs (AMD EPYC).", "r²SCAN+SOC single point with band energies, 2 runs (10 atoms, 12 k-points, bands at 4 k-points): 13 to 15 s each on 4 vCPUs (AMD EPYC).", "r²SCAN+SOC single point with band energies (120 atoms, 1 k-point, bands at 2 k-points): 1.8 min on 16 vCPUs (AMD EPYC).", "HSE06 single point with unfolded bands (120 atoms, 1 k-point, bands at 4 k-points): 60 min on 16 vCPUs (AMD EPYC).", "Together these used 18 vCPU-hours.", "Of these, the runs added for a random alloy's supercell (methods run: r²SCAN, a learned potential, HSE06, r²SCAN+SOC) used 18 vCPU-hours.", "A calculation may also rest on runs that weren't added for it.", "Its runs, timed or not, include those on its pure end members."]}}